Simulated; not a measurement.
{"material": "amorphous Hf₅₃La₃₈Zr₉ oxide", "nominal_atomic_percent": {"Hf": 18.86, "La": 13.52, "O": 64.41, "Zr": 3.2}, "how_its_cells_were_made": "The learned potential PET-MAD-S 1.6 cooled 6 melts of about 101 atoms (starting temperature 4400 to 4500 K) at 97 to 99 K/ps, with its pressure corrected to DFT's, to 45% of their starting temperature, and then to 300 K in a few ps. VASP, in r²SCAN+rVV10 without spin, then relaxed each glass's atoms and volume at 0 K. Springs kept the hot anions from pairing. So fast a quench leaves more disorder than a real glass has, and the composition may really crystallise or unmix.", "cell": "Number 4 of 6. One cell's values scatter about the glass's.", "atoms_in_the_cell": {"Hf": 19, "La": 12, "O": 64, "Zr": 4}, "structure": {"method": "A learned potential's quench, last relaxed in r²SCAN+rVV10 by our DFT code.", "cubic_cell_side_angstrom": 10.997, "positions_angstrom": {"Hf": [[10.31, 6.23, 8.12], [6.7, 5.83, 8.69], [8.31, 10.7, 5.09], [3.72, 3.51, 8.3], [4.85, 5.49, 0.31], [0.55, 8.93, 6.34], [5.23, 1.84, 0.15], [6.54, 7.52, 2.53], [5.7, 10.65, 2.57], [0.6, 9.26, 10.16], [8.5, 3.47, 10.29], [4.86, 1.48, 5.42], [2.23, 10.46, 3.97], [6.55, 3.53, 2.55], [1.28, 5.6, 0.28], [6.69, 1.35, 8.25], [9.01, 7.12, 10.91], [0.17, 1.45, 4.75], [0.61, 3.39, 7.9]], "La": [[5.5, 8.97, 10.18], [2.86, 3.29, 2.64], [2.86, 6.75, 8.44], [9.8, 4.71, 2.58], [8.57, 3.15, 6.12], [8.62, 0.07, 0.42], [8.72, 9.53, 8.15], [1.06, 5.51, 5.12], [2.91, 0.1, 7.77], [5.41, 4.97, 5.33], [3.12, 7.25, 2.79], [10.57, 8.44, 2.9]], "O": [[6.49, 4.65, 10.29], [1.03, 6.97, 6.98], [1.18, 9.36, 8.2], [9.93, 10.03, 6.0], [1.02, 3.62, 1.02], [3.25, 5.39, 4.31], [9.67, 7.7, 6.82], [10.23, 5.62, 0.42], [6.33, 0.14, 4.49], [2.12, 9.33, 2.16], [7.61, 4.13, 4.13], [6.42, 6.94, 4.51], [0.77, 5.33, 9.19], [8.06, 0.66, 6.92], [4.24, 8.25, 7.05], [10.25, 7.85, 9.38], [2.07, 1.53, 4.0], [3.0, 1.76, 0.57], [7.16, 1.88, 10.4], [9.74, 2.03, 0.55], [0.86, 6.32, 2.39], [2.26, 4.45, 7.2], [7.48, 5.87, 6.76], [4.95, 2.94, 3.97], [3.02, 9.82, 10.04], [5.85, 5.5, 2.31], [8.38, 8.93, 3.91], [8.76, 5.5, 9.33], [7.05, 10.59, 9.39], [6.9, 9.4, 1.5], [5.01, 7.49, 1.1], [4.82, 1.96, 9.15], [4.97, 10.88, 0.52], [10.02, 8.79, 0.67], [10.36, 4.69, 6.83], [5.34, 0.05, 7.16], [7.47, 7.67, 9.6], [1.53, 8.39, 4.62], [3.8, 10.61, 5.33], [3.34, 4.72, 9.92], [10.39, 3.05, 9.44], [6.18, 2.56, 6.42], [8.29, 6.91, 1.78], [1.91, 2.23, 8.99], [6.48, 1.48, 1.95], [1.68, 7.48, 10.61], [3.49, 2.16, 6.69], [10.04, 10.61, 9.66], [0.92, 0.06, 0.29], [3.8, 0.21, 2.73], [10.88, 2.08, 6.63], [9.8, 6.47, 4.33], [5.09, 8.88, 3.58], [5.02, 4.92, 7.67], [3.08, 5.45, 1.34], [8.04, 3.88, 1.29], [9.12, 1.39, 4.4], [5.04, 6.74, 9.58], [0.19, 3.46, 4.11], [7.81, 3.13, 8.35], [1.38, 10.79, 5.92], [4.91, 3.5, 1.17], [0.2, 10.72, 3.53], [7.25, 9.02, 6.25]], "Zr": [[2.87, 10.75, 0.84], [5.28, 9.27, 5.77], [0.67, 2.06, 10.81], [8.25, 7.27, 5.38]]}}, "density": {"method": "The volume that VASP's r²SCAN+rVV10 gave after the learned potential's quench.", "known_error": "It was 4% from the measured density (root mean square) in 45 oxide glasses and dense films.", "g_per_cm3": 8.05}, "thermal_conductivity": {"method": "Calculated by the harmonic theory of Allen and Feldman, in r²SCAN+rVV10 without spin, by our plane-wave PAW DFT code. That relaxed the cell's atoms again at its volume, to 0.003 eV/Å, and found its force constants by perturbation theory, at 500 eV and Γ. They were interpolated to 4×4×4 wavevectors, with the long-ranged forces of the Born charges. A mode's diffusivity sums its couplings to the others by the heat flux, and we gave that sum's delta function a Gaussian's standard deviation of 1 meV, which is four spacings of the lower half of the modes. The modes have Bose–Einstein statistics, and the structure is frozen at every temperature. Anharmonicity, the long free paths of sound waves, any electrons' heat and a film's interfaces are left out.", "known_error": "It usually reads low, and it failed its check on films. For about 55 bulk oxide glasses at room temperature, it gave a median 0.8 of the measured value, and 0.65 to 1.1 for eight in ten. About a quarter of those were measured as diffusivities, which we multiplied by our own heat capacities. For 19 oxide and nitride films the median was 0.8 too, but that range was 0.5 to 1.6, and it predicted the changes between one laboratory's films no better than assuming none. In–Zn and In–Ga–Zn oxides read 0.45 to 0.75, and no oxide of Hf or Zr could be checked. Other temperatures are nearly unchecked, and the cold values can be much lower still, as Si₃N₄'s was at 100 K.", "at_300_k_w_per_m_k": 0.816, "along_x_y_and_z_at_300_k_w_per_m_k": [0.842, 0.788, 0.819], "by_temperature_w_per_m_k": {"100 K": 0.422, "150 K": 0.576, "200 K": 0.686, "250 K": 0.763, "300 K": 0.816, "400 K": 0.88, "500 K": 0.915, "600 K": 0.935}}, "dielectric_response": {"method": "Perturbation theory in r²SCAN+rVV10 by our DFT code, on a shifted 2×2×2 mesh, with the ions' part from the harmonic modes at Γ. One soft mode can dominate that part in a cell.", "known_error": "These weren't themselves checked against measurements. In 356 oxide cells both constants were a median 2% above those of a method in VASP, whose static constant erred by about 25% against measured oxides. That one was 1.6 to 1.8 times too high for five of nine films with much La or Zr, and only 0.4 to 0.6 of the four highest measured constants, those of Nb₂O₅, SrTa₂O₆, LaLuO₃ and a bismuth borate.", "electronic_dielectric_constant": 4.45, "static_dielectric_constant": 25.2, "mean_born_charges_e": {"Hf": 4.98, "La": 4.22, "O": -2.57, "Zr": 4.87}}, "run_times": ["r²SCAN+rVV10 relaxation, perturbation theory with a field and Allen–Feldman sums in our DFT code (99 atoms): 888 s on 16 vCPUs (AMD EPYC)."]}